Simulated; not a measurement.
{"formula": "InAl2Sb3", "space_group": "Cc", "property": "surface energy and band edges", "of": {"face": "(0 2 1)", "terminations": ["Sb, with Al at 0.53 Å beneath it as cut", "In, with Sb at 0.61 Å beneath it as cut"]}, "method": {"name": "r²SCAN+rVV10 on a slab, with HSE06 for the band edges that are marked so", "program": "dft", "known_error": "We haven't tested such a face's values against measurement."}, "notes": ["The cut breaks 5.3 In–Sb (2.80 to 2.82 Å) and 4.0 Al–Sb (2.67 to 2.68 Å) bonds per nm², for the two new faces together.", "The slab's two sides differ, so its energy and stress are their means, and any pair of numbers is in the order of the terminations.", "The slab is bare and stoichiometric. A learned potential (PET-OMat) chose its cut and starting positions, from which r²SCAN+rVV10 relaxed it, with its middle held. A reconstruction may have been missed.", "The remaining notes are on the crystal's structure and ground state.", "The gap in r²SCAN+rVV10 is typically 20 to 30% too narrow, by our tests.", "With spin–orbit coupling a gap in r²SCAN+rVV10 is usually too narrow, so it needn't be nearer the real one than the gap without."], "caution": "Some of these results are doubtful; see the notes after them.", "values": {"mean_surface_energy_J_per_m2": 0.77, "ionisation_energy_eV": null, "electron_affinity_eV": null, "mean_tensile_surface_stress_averaged_over_directions_N_per_m": 0.4, "outer_atoms_move_out_from_slab_middle_A": [{"Sb": -0.17}, {"In": -0.77}]}, "structure": {"cell": {"a": 7.675, "b": 13.308, "c": 7.675, "beta": 109.31}, "sites": [["In", "4a", 0, 0.0856, 0], ["Al", "4a", 0.0003, 0.253, 0.5006], ["Al", "4a", 0.0006, 0.4171, 1.0001], ["Sb", "4a", 0.1111, 0.4177, 0.3686], ["Sb", "4a", 0.1311, 0.2583, 0.8701], ["Sb", "4a", 0.1344, 0.0909, 0.3869]], "relaxed_in": "r²SCAN+rVV10", "starting_structure": "a calculated one from the Alexandria database", "slab": {"atoms": 60, "thickness_A": 24.5, "surface_cell": {"a": 7.67, "b": 9.92, "gamma": 97.5}}}, "ground_state": {"method": "r²SCAN+rVV10", "program": "dft", "energy_above_hull_meV_per_atom": 1, "magnetic_order": "none"}, "notes_on_the_results": {"notes": ["Once relaxed, the slab seems to have an electric field inside, which tilts its levels from one face to the other. So its levels are unreliable, and aren't given as values.", "Relaxing forms new In–In bonds of 2.82 Å.", "It moves In atoms by up to 1.1 Å, so the values are of a face that has rearranged, and may no longer end as it was cut.", "The values leave out spin–orbit coupling, which takes the crystal's gap from 1.33 to 1.12 eV, and can move both band edges.", "Another cut of this face gives 0.83 J/m², as the mean of its two sides."]}, "run_times": {"this_property": ["The learned potential PET-OMat, first guess at the structure, which DFT may not use (12 atoms): 7 s on 4 vCPUs (AMD EPYC).", "The learned potential PET-OMat, screening and relaxations of candidate slabs, 5 runs (at most 128 atoms): from 61 s (1 face) to 5.6 min (15 faces) on 16 vCPUs, summing to 10 min.", "r²SCAN+rVV10 relaxation in a fixed cell, 6 runs (cell with vacuum): from 32 s (24 atoms, 9 k-points, 4 steps) to 7.3 min (120 atoms, 6 k-points, 8 steps) on 16 vCPUs (AMD EPYC), summing to 16 min.", "r²SCAN+rVV10 single point, 32 runs: from 14 s (24 atoms, 24 k-points) to 10 min (120 atoms, 24 k-points, cell with vacuum) on 16 vCPUs, summing to 57 min.", "r²SCAN+rVV10 single point, 6 runs: from 15 s (12 atoms, 36 k-points) to 29 s (24 atoms, 4 k-points, cell with vacuum) on 4 vCPUs (AMD EPYC), summing to 1.9 min.", "r²SCAN+rVV10 single point with band energies, 3 runs (cell with vacuum): from 50 s (36 atoms, 9 k-points, bands at 20 k-points) to 7.3 min (120 atoms, 6 k-points, bands at 14 k-points) on 16 vCPUs (AMD EPYC), summing to 10 min.", "r²SCAN+rVV10 single point with band energies, 2 runs (12 atoms, bands at 1 k-point): 12 s (3×3×3 k-mesh) and 16 s (36 k-points) on 4 vCPUs (AMD EPYC).", "HSE06 single point with band energies (12 atoms, 36 k-points, bands at 2 k-points): 33 s on 16 vCPUs (AMD EPYC).", "HSE06 single point, 2 runs (cell with vacuum): 5.0 min (24 atoms, 4 k-points) and 26 min (36 atoms, 6 k-points) on 16 vCPUs (AMD EPYC).", "HSE06 single point (72 atoms, 4 k-points, cell with vacuum): 38 min on 32 vCPUs (AMD EPYC).", "Together these used 54 vCPU-hours.", "These runs were for 8 cuts of its faces together."]}}